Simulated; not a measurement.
{"formula": "AgMn(IO3)4", "space_group": "P-1", "property": "refractive index and optical absorption", "method": {"name": "r²SCAN+rVV10 by independent particles, moved to HSE06's gap, without excitons, local fields, phonons or spin–orbit coupling", "program": "dft", "known_error": "We have no test on magnets, and in our tests on 54 other crystals with direct gaps over 1.2 eV, it missed the refractive index measured below the gap by 3% on average."}, "notes": ["The onsets share the error of HSE06's gap. In our tests on 44 magnetic insulators of 3d metals, HSE06 missed the measured gap, mostly an edge of absorption, by 0.7 eV on average, and was usually too wide.", "The remaining notes are on the crystal's structure and ground state.", "Without a U, the gap in r²SCAN+rVV10 of a compound with moments on an open d shell can be several times too narrow.", "r²SCAN+rVV10 can choose the wrong magnetic order, or give one to a crystal that really has none."], "caution": "Some of these results are doubtful; see the notes after them.", "values": {"refractive_index_at_long_wavelengths": 2.08, "electronic_permittivity": 4.32, "refractive_index_at_589_nm": 2.13, "refractive_index_at_589_nm_by_polarisation": {"at 51° from a": 2.06, "at 39° from b": 2.16, "at 9° from c": 2.18}, "birefringence_at_long_wavelengths": 0.112, "birefringence_at_589_nm": 0.122, "abbe_number": 26, "onset_of_direct_absorption_at_1_per_μm_eV": 3.26, "onset_above_band_gap_eV": 0.02, "onset_of_direct_absorption_at_10_per_μm_eV": 5.06, "direct_absorption_at_589_nm_per_μm": 0, "efficiency_of_an_ideal_solar_cell_0.5_μm_thick_by_direct_absorption_percent": 0.7}, "structure": {"cell": {"a": 6.995, "b": 7.587, "c": 10.174, "alpha": 89.85, "beta": 103.12, "gamma": 100.5}, "sites": [["Ag", "2i", 0.1072, 0.1464, 0.4188], ["Mn", "2i", 0.4184, 0.0062, 0.7237], ["I", "2i", 0.1542, 0.3146, 0.7522], ["I", "2i", 0.2403, 0.7692, 0.0156], ["I", "2i", 0.2923, 0.2755, 0.1411], ["I", "2i", 0.3515, 0.6599, 0.4917], ["O", "2i", 0.0627, 0.2851, 0.1939], ["O", "2i", 0.1032, 0.7192, 0.238], ["O", "2i", 0.1152, 0.3892, 0.5795], ["O", "2i", 0.1594, 0.0791, 0.7013], ["O", "2i", 0.1832, 0.1528, 0.9809], ["O", "2i", 0.2185, 0.5301, 0.9922], ["O", "2i", 0.2667, 0.8118, 0.6002], ["O", "2i", 0.3343, 0.0753, 0.246], ["O", "2i", 0.3793, 0.831, 0.8865], ["O", "2i", 0.4573, 0.1737, 0.5562], ["O", "2i", 0.4667, 0.7875, 0.1579], ["O", "2i", 0.4743, 0.4312, 0.3734]], "relaxed_in": "r²SCAN+rVV10", "starting_structure": "a measured one from the Crystallography Open Database"}, "ground_state": {"method": "r²SCAN+rVV10", "program": "dft", "energy_above_hull_meV_per_atom": 6, "magnetic_order": "antiferromagnetic"}, "notes_on_the_results": {"notes": ["Every transition is moved up by 1.81 eV, which makes the least direct gap 3.25 eV, as in HSE06. That is also its band gap, to within 0.02 eV.", "The transition across r²SCAN+rVV10's least direct gap is weak: its Kane energy 2|p|²/m is 0.01 eV, as a mean over polarisations. The first transition at that point whose mean Kane energy is 1 eV or more lies 2.50 eV higher.", "Some polarisation reaches 1 per μm at 3.25 eV, but from 3.39 to 3.91 eV none does, and only at 4.05 eV do they all.", "Up to 10 eV, the mean ε₂, smoothed, has a peak of 6.1 at 7.0 eV.", "The shift exceeds the gap that it corrects, so the strength of the absorption near the edge is uncertain. Where that absorption is strong, the index is uncertain too, even at long wavelengths. In a magnet one shift for all transitions is crude, and those within an ion's own shell, which colour many such crystals, are missing. If p, d or f levels of I form a band edge, spin–orbit coupling mixes them, which can brighten a weak or forbidden transition, though not one that parity forbids, and can shrink the spread between polarisations.", "A weaker band lies below the main absorption, and the onset at 1 per μm may be either's."]}, "run_times": {"this_property": ["HSE06 single point with band energies (72 atoms, 8 k-points, bands at 2 k-points, spin-polarised): 58 min on 32 vCPUs (AMD EPYC).", "r²SCAN+rVV10 single point with independent-particle optics (72 atoms, 45 k-points, 238 empty bands, spin-polarised): 65 min on 32 vCPUs (Intel Xeon).", "r²SCAN+rVV10 single point with independent-particle optics (72 atoms, 45 k-points, 1 k-point for the optics, 112 empty bands, spin-polarised): 6.1 min on 16 vCPUs (AMD EPYC).", "Together these used 67 vCPU-hours."]}}